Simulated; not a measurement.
{"formula": "Na3GaNp3S8", "space_group": "R-3m", "property": "magnetic ground state among collinear orders", "method": {"name": "r²SCAN", "program": "dft", "known_error": "On compounds of Ce, Yb and the actinides in our tests, it told rightly whether a magnet has a net moment or is an antiferromagnet in 29 of 41, and gave moments to 30 of 43 that have no magnetic order."}, "notes": ["The moments are spins alone, and a site's is that within a sphere whose radius is about 0.4 of its atom's shortest bond.", "A label such as S1 counts that element's sites, in the structure's order.", "The values with spin–orbit coupling rest on a further run, with no atom moved and the spins started along c. All the others leave it out. A small change in an actinide's spin doesn't show that the coupling matters little.", "The polarisation is averaged over about 0.1 eV.", "A partly filled 5f shell has several states in r²SCAN, and a calculation can end in one that is up to 0.1 eV per atom above the lowest, with another gap and another ranking of the magnetic orders.", "The moments on neptunium are the spins alone, without the orbital moment, which opposes the spin and is usually as large or larger. The real moments on neptunium, and their order, may be quite different, or they may vanish.", "r²SCAN can give a metal moments that are too large, or that the real one lacks, and can choose the wrong order."], "caution": "Some of these results are doubtful; see the notes after them.", "values": {"magnetic_order": "ferromagnetic", "kind_of_order_is_decided_in_this_method": false, "net_moment_μB_per_formula_unit": 11.0, "magnetisation_T": 0.35, "site_moments_μB": {"Ga": 0.04, "Np": 3.42, "S1": -0.07, "S2": -0.05}, "spin_polarisation_at_fermi_level_percent": 100, "whole_band_gap_of_the_insulating_spin_eV": 1.75, "with_spin_orbit": {"sizes_of_spin_moments_μB": {"Np": 3.25}, "net_spin_moment_μB_per_formula_unit": 10.6}, "without_it_on_the_same_k_points": {"sizes_of_spin_moments_μB": {"Np": 3.41}, "net_spin_moment_μB_per_formula_unit": 11.0}, "list_of_orders": [{"order": "parallel spins", "energy_meV_per_magnetic_atom": 0}, {"order": "spins opposed in none of the Np–Np pairs at 3.98 Å, none at 6.89 Å and all at 7.01 Å", "energy_meV_per_magnetic_atom": 0.2}, {"order": "spins opposed in 1/3 of the Np–Np pairs at 3.98 Å, 2/3 at 6.89 Å and 5/6 at 7.01 Å", "energy_meV_per_magnetic_atom": 66}, {"order": "spins opposed in 2/3 of the Np–Np pairs at 3.98 Å, 2/3 at 6.89 Å and 2/3 at 7.01 Å", "energy_meV_per_magnetic_atom": 66}]}, "structure": {"cell": {"a": 7.954, "c": 19.855}, "sites": [["Na", "9d", 0.5, 0, 0.5], ["Ga", "3a", 0, 0, 0], ["Np", "9e", 0.5, 0, 0], ["S", "6c", 0, 0, 0.256], ["S", "18h", 0.1535, 0.8465, 0.071]], "relaxed_in": "r²SCAN", "starting_structure": "a calculated one from the Alexandria database"}, "ground_state": {"method": "r²SCAN", "program": "dft", "energy_above_hull_meV_per_atom": 89}, "notes_on_the_results": {"notes": ["By their coarse meshes of k-points, the list's energies can be several meV off.", "The magnetic order is undecided, since the lowest states are too close to rank with confidence. One of them has opposed spins and no net moment, and the values are for another.", "This is the lowest state found from eight collinear starts. The list's distances and energies, per Np, are from rougher runs with fewer k-points, on the structure relaxed from parallel spins. With the full k-points, and relaxed only where that promised a gain, the best other state lies 0.1 meV per Np higher. The list leaves out further states, from +67 up.", "It is a half-metal, with its gap in the minority spin. r²SCAN puts the filled 5f levels of neptunium too high and the empty ones too low, which can close a gap, and then makes its magnetic order and spin polarisation unreliable."]}}